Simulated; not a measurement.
{"material": "amorphous Ta₆₁Al₁₉Nb₁₂Si₈ oxide", "nominal_atomic_percent": {"Al": 5.81, "Nb": 3.67, "O": 69.42, "Si": 2.45, "Ta": 18.65}, "how_its_cells_were_made": "The learned potential PET-MAD-S 1.6 cooled 6 melts of about 99 atoms (starting temperature 4000 to 4400 K) at 89 to 97 K/ps, with its pressure corrected to DFT's, to 45% of their starting temperature, and then to 300 K in a few ps. VASP, in r²SCAN+rVV10 without spin, then relaxed each glass's atoms and volume at 0 K. Springs kept the hot anions from pairing. So fast a quench leaves more disorder than a real glass has, and the composition may really crystallise or unmix.", "cell": "Number 3 of 6. One cell's values scatter about the glass's.", "atoms_in_the_cell": {"Al": 5, "Nb": 4, "O": 69, "Si": 2, "Ta": 19}, "structure": {"method": "A learned potential's quench, last relaxed in r²SCAN+rVV10 by our DFT code.", "cubic_cell_side_angstrom": 11.015, "positions_angstrom": {"Al": [[9.38, 8.33, 4.09], [5.68, 6.89, 0.64], [0.93, 5.33, 5.46], [6.95, 6.32, 6.38], [10.86, 8.03, 9.92]], "Nb": [[2.5, 7.84, 4.34], [1.23, 5.12, 0.63], [1.05, 1.96, 5.84], [4.22, 0.44, 4.69]], "O": [[4.23, 7.15, 3.88], [2.44, 9.8, 10.97], [6.08, 7.3, 2.41], [8.34, 5.25, 5.92], [6.58, 3.15, 10.86], [0.86, 3.36, 1.56], [6.38, 9.01, 6.19], [7.18, 4.43, 3.61], [10.53, 4.64, 4.32], [0.87, 6.59, 4.02], [4.25, 3.09, 1.54], [2.37, 6.16, 1.67], [5.34, 5.74, 6.86], [10.51, 9.16, 3.13], [6.79, 1.35, 2.01], [0.6, 4.31, 9.93], [5.29, 0.39, 6.61], [8.77, 9.93, 1.31], [4.54, 0.6, 0.43], [2.95, 4.44, 10.79], [5.45, 5.72, 10.21], [2.18, 8.58, 2.64], [2.33, 0.07, 8.46], [6.4, 9.12, 8.97], [4.53, 3.01, 6.66], [0.66, 8.79, 8.49], [0.03, 0.27, 1.67], [6.5, 6.84, 4.75], [9.28, 2.08, 0.83], [10.93, 5.87, 6.77], [4.24, 2.77, 9.37], [7.17, 7.72, 0.15], [7.62, 2.7, 5.89], [0.63, 1.77, 3.98], [1.83, 3.76, 5.6], [4.44, 4.63, 4.45], [3.55, 9.02, 7.5], [10.02, 6.55, 9.43], [9.33, 9.06, 9.69], [9.3, 1.63, 9.18], [0.12, 8.8, 0.57], [8.91, 4.02, 8.23], [9.28, 2.7, 3.26], [8.31, 0.35, 7.03], [1.27, 2.47, 7.78], [10.72, 5.68, 1.71], [2.05, 1.81, 10.45], [1.68, 8.92, 5.59], [0.4, 0.2, 6.59], [9.23, 6.71, 3.59], [6.94, 2.21, 8.44], [7.29, 0.18, 10.62], [7.74, 8.93, 3.76], [4.76, 0.18, 8.94], [10.13, 2.65, 6.1], [5.35, 5.26, 1.53], [2.56, 6.24, 5.72], [4.09, 9.41, 4.61], [4.16, 7.8, 0.45], [3.5, 0.38, 2.94], [6.24, 10.65, 4.37], [8.62, 0.24, 4.1], [5.91, 9.75, 2.2], [7.92, 6.96, 7.67], [2.73, 0.95, 5.71], [2.89, 4.66, 8.02], [1.32, 6.94, 10.57], [9.3, 8.98, 5.73], [5.11, 1.91, 4.04]], "Si": [[10.44, 9.77, 1.66], [10.56, 5.92, 3.28]], "Ta": [[4.91, 4.13, 10.92], [5.2, 1.89, 7.95], [7.48, 10.72, 2.63], [7.7, 9.27, 10.38], [3.81, 4.84, 6.35], [5.22, 9.7, 7.63], [9.42, 5.82, 7.87], [5.67, 5.56, 3.42], [5.76, 8.57, 3.87], [8.01, 1.89, 10.55], [3.12, 0.32, 10.19], [10.76, 2.06, 2.28], [7.94, 10.23, 5.61], [8.59, 3.78, 4.71], [2.39, 8.01, 0.8], [1.51, 9.86, 7.31], [4.84, 1.48, 2.06], [8.81, 2.25, 7.43], [2.04, 3.39, 9.2]]}}, "density": {"method": "The volume that VASP's r²SCAN+rVV10 gave after the learned potential's quench.", "known_error": "It was 4% from the measured density (root mean square) in 45 oxide glasses and dense films.", "g_per_cm3": 6.34}, "thermal_conductivity": {"method": "Calculated by the harmonic theory of Allen and Feldman, in r²SCAN+rVV10 without spin, by our plane-wave PAW DFT code. That relaxed the cell's atoms again at its volume, to 0.003 eV/Å, and found its force constants by perturbation theory, at 500 eV and Γ. They were interpolated to 4×4×4 wavevectors, with the long-ranged forces of the Born charges. A mode's diffusivity sums its couplings to the others by the heat flux, and we gave that sum's delta function a Gaussian's standard deviation of 1.2 meV, which is four spacings of the lower half of the modes. The modes have Bose–Einstein statistics, and the structure is frozen at every temperature. Anharmonicity, the long free paths of sound waves, any electrons' heat and a film's interfaces are left out.", "known_error": "It usually reads low, and it failed its check on films. For about 55 bulk oxide glasses at room temperature, it gave a median 0.8 of the measured value, and 0.65 to 1.1 for eight in ten. About a quarter of those were measured as diffusivities, which we multiplied by our own heat capacities. For 19 oxide and nitride films the median was 0.8 too, but that range was 0.5 to 1.6, and it predicted the changes between one laboratory's films no better than assuming none. In–Zn and In–Ga–Zn oxides read 0.45 to 0.75, and no oxide of Hf or Zr could be checked. Other temperatures are nearly unchecked, and the cold values can be much lower still, as Si₃N₄'s was at 100 K.", "at_300_k_w_per_m_k": 0.627, "along_x_y_and_z_at_300_k_w_per_m_k": [0.583, 0.633, 0.664], "by_temperature_w_per_m_k": {"100 K": 0.31, "150 K": 0.426, "200 K": 0.512, "250 K": 0.577, "300 K": 0.627, "400 K": 0.693, "500 K": 0.733, "600 K": 0.758}}, "dielectric_response": {"method": "Perturbation theory in r²SCAN+rVV10 by our DFT code, on a shifted 2×2×2 mesh, with the ions' part from the harmonic modes at Γ. One soft mode can dominate that part in a cell.", "known_error": "These weren't themselves checked against measurements. In 356 oxide cells both constants were a median 2% above those of a method in VASP, whose static constant erred by about 25% against measured oxides. That one was 1.6 to 1.8 times too high for five of nine films with much La or Zr, and only 0.4 to 0.6 of the four highest measured constants, those of Nb₂O₅, SrTa₂O₆, LaLuO₃ and a bismuth borate.", "electronic_dielectric_constant": 3.97, "static_dielectric_constant": 14.8, "mean_born_charges_e": {"Al": 3.26, "Nb": 6.47, "O": -2.28, "Si": 3.66, "Ta": 5.68}}, "run_times": ["r²SCAN+rVV10 relaxation, perturbation theory with a field and Allen–Feldman sums in our DFT code (99 atoms): 522 s on 16 vCPUs (AMD EPYC)."]}